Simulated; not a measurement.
{"what": "Modifying a surface, as before an etch: OH replaced by Cl, on a rearranged form of hydroxylated α-Al₂O₃(1-102), with terminal OH and bridging OH", "coverage": "6 exchanges in the cell, which is 4.9 per nm², or 6/5 for each (1×1) cell of the unreconstructed face", "series": "The coverage changes, through 1, 2, 4 and 6 in the cell.", "method": "Plane-wave PAW DFT in our DFT code, with a smooth cutoff centred on 570 eV, a Γ-centred 2×2 mesh, a dipole correction, and Gaussian smearing of 0.02 eV, extrapolated to zero. Slabs and gases were relaxed in r²SCAN+rVV10. RPBE, rev-vdW-DF2 and HSE06 are single points on the r²SCAN+rVV10 structures and lattice, and of those only rev-vdW-DF2 has dispersion. The cell keeps the untreated lattice, so a modified layer can be strained. Energies have no zero-point, thermal or spin–orbit terms, and none is a barrier. Each slab's energy had a search for lower electronic states, spin-polarised ones included (a lighter one in HSE06). Each gas is the lowest of a few shapes, in each functional's own lowest spin, which needn't be the measured ground state.", "starting_surface": "Al₆₀H₂₀O₁₀₀, over 121.7 Å². The slab was cut from the bulk crystal, with 3 layers of five planes, of which the lowest is held. Water was split on it, at places that were sought with the learned potential PET-MAD and ranked in r²SCAN+rVV10. Its back has the same ending, which is held too. All that, and any count in its name, describes the surface as it was first made. A further search with nothing added, on learned potentials and then in DFT, found a rearranged form, which is the start here. Its energy against the first, in eV a cell, is -0.35 in r²SCAN+rVV10, +0.01 in RPBE and -0.27 in rev-vdW-DF2. Back bonds broken: none. New ones: none. It has 4 fewer OH and 2 more H₂O. A real surface needn't have this form.", "search": "Basin hopping with short anneals, on the learned potentials PET-MAD-XS and PET-MAD-S (1.6), which have no spin, tried 6,819 structures, with the added atoms on the surface, in its bonds and beneath it. The lowest from a search that began on the surface as it was first made was a start and a candidate too. The lowest structures with other added elements were also tried here, first on a learned potential. The surface's own atoms could move, but none was added or lost beyond the exchange, which fixes only the net composition. A structure didn't count if a molecule had come off (but for a hydride that hydrogen bonds hold), if two like added atoms had bonded, if one lay among the held atoms, or if it stood over 6 Å above the starting top. DFT calculated 18 of them and relaxed 18, with PET-MAD-S choosing the optimiser's steps. The lowest in this cell needn't be the real surface's form, nor one that it can reach.", "known_errors": "This surface's values haven't been checked against measurements. On elemental metals, r²SCAN+rVV10 overbound 14 measured adatoms by a mean 12% of their bonds (0.41 eV), and RPBE erred by 5%. Against nine measured enthalpies of reactions among main-group gases, the bare electronic energies were off by a mean 2% (0.16 eV) in r²SCAN+rVV10, 8% in RPBE, 5% in rev-vdW-DF2 and 2% in HSE06. Against four of tungsten's fluorides, which also lack spin–orbit coupling, r²SCAN+rVV10 overbound by a mean 7% (0.9 eV). Removal energies haven't been checked against measurements, and aren't etch rates. They can jump by several eV between coverages, with how well the hole heals. Of about 1,600 whose remaining atoms another calculation also reached, a fifth were over 10% lower with the rest in its lowest known form. RPBE's removal energies can be far below the others'. In one test each on Si, TiN and HfO₂, relaxing the slabs in RPBE at its own volume raised them by 1, 5 and 19% (up to 0.65 eV), which closed under a fifth of that difference. A second search, twice as hard and from another seed, ended over 0.05 eV a cell above or below the first in 3 of 78 plain overlayers, and in 33 of 76 rebuilt layers. Those 33 differed by a median 3% of the mean reaction energy (0.04 eV), and four by over 10%. On the same structures and one k-point, VASP differed from our DFT code by a mean 0.7% in both 173 reaction energies (0.01 eV) and 100 removal energies (0.03 eV).", "lowest_structure_in_r²SCAN+rVV10": "The added atoms lie on the surface, and break none of its back bonds. The starting surface had 2 H₂O more.", "reaction_energies_eV (negative is downhill)": [{"reaction": "OH(surface) + HCl(g) → Cl(surface) + H₂O(g)", "mean_from_the_starting_surface": {"r²SCAN+rVV10": 0.05, "RPBE": 0.01, "rev-vdW-DF2": 0.05, "HSE06": 0.04}, "methods_on_its_sign": "too near zero to tell", "mean_from_4_to_6_in_the_cell": {"r²SCAN+rVV10": 0.55, "RPBE": 0.46, "rev-vdW-DF2": 0.5, "HSE06": 0.56}}, {"reaction": "OH(surface) + 1/2 Cl₂(g) → Cl(surface) + 1/2 O₂(g) + 1/2 H₂(g)", "mean_from_the_starting_surface": {"r²SCAN+rVV10": 1.57, "RPBE": 1.46, "rev-vdW-DF2": 1.62, "HSE06": 1.68}, "methods_on_its_sign": "they agree"}], "taking_off_an_atom": {"about": "The energy to take one atom of the surface into the gas, alone or with ligands from within 5 Å. PET-MAD-S ranked up to 12 unlike atoms that have enough within that reach, mostly with only their own and the nearest others, and DFT relaxed what the easiest of those left behind. That had no further search, so each value is an upper bound on its reaction's energy in this cell. A lone atom was taken from a modified site. Bonds and moves are net changes, since a like atom can drop into the hole. Only these products were tried.", "from_this_surface": [{"leaves_as": "AlCl₃(g)", "its_unpaired_electrons_in_r²SCAN+rVV10": 0, "energy_eV": {"r²SCAN+rVV10": 3.85, "RPBE": 1.66, "rev-vdW-DF2": 3.47, "HSE06": 2.73}, "methods_on_the_sign": "they agree", "bonds_cut": {"Al–O": 4, "Al–Cl": 3}, "its_ligands": "It had 1 of its 3 ligands, and took 2 from other atoms.", "atoms_tried": 12, "largest_move_of_the_rest_Å": 1.21}]}, "the_modified_layer": {"about": "All in r²SCAN+rVV10, as means over each group. For the surface's own atoms, two numbers are the values before and after the modification. Bonds are judged by distance. A back bond joins two of the starting surface's atoms, other than H and terminal groups, and counts as broken once it's 25% longer or another atom has gone into it. ICOHP (more negative for a stronger covalent bond, and not a bond energy) and the bond order ICOBI come from our DFT code's own, still provisional projection, and compare only between bonds of the same elements. Bader's charges are left out where their basins are in doubt. Löwdin's depend on the projection, and show only trends.", "added_atoms": [{"atoms": "5 Cl, bonded to 1 Al", "height_over_those_Å": 2.01, "Bader_charge_e": -0.8, "Löwdin_charge_e": -0.31, "Cl–Al": {"length_Å": 2.193, "range_Å": [2.14, 2.21], "ICOHP_eV": -6.59, "ICOBI": 0.72}}, {"atoms": "1 Cl, bonded to 2 Al", "height_over_those_Å": 1.18, "Bader_charge_e": -0.83, "Löwdin_charge_e": -0.1, "Cl–Al": {"length_Å": 2.335, "range_Å": [2.2, 2.47], "ICOHP_eV": -4.68, "ICOBI": 0.5}}], "lowest_and_highest_added_atom_over_the_starting_top_Å": [-1.22, -0.19], "mean_distance_to_the_nearest_like_added_atom_Å": {"Cl": 3.86}, "the_surface's_atoms": [{"atoms": "5 Al, bonded to 1 Cl of the added atoms", "rise_Å": 0.16, "Bader_charge_e": [2.59, 2.58], "change_of_Löwdin_charge_e": -0.14, "back_bonds_an_atom": {"before": 5.0, "kept": 4.8, "lost_in_the_exchange": 0.2}, "kept_back_bonds": {"to": "O", "length_Å": [1.902, 1.945], "ICOHP_eV": [-4.72, -4.24], "ICOBI": [0.422, 0.375]}}, {"atoms": "1 Al, bonded to 2 Cl of the added atoms", "rise_Å": 0.06, "Bader_charge_e": [2.6, 2.56], "change_of_Löwdin_charge_e": -0.16, "back_bonds_an_atom": {"before": 5.0, "kept": 4.0, "lost_in_the_exchange": 1.0}, "kept_back_bonds": {"to": "O", "length_Å": [1.993, 1.969], "ICOHP_eV": [-3.95, -4.19], "ICOBI": [0.352, 0.389]}}], "broken_back_bonds_in_the_cell": 0}, "levels_eV": {"about": "The edges are the highest filled and lowest empty levels on the mesh, from the vacuum over the top face. The whole slab's are often states of its untreated back, so the upper half's take only levels with a third or more of their weight above about the starting slab's middle, and can jump by 1 eV or more as a level crosses that share. They are a thin slab's, which may be surface states, and aren't the bulk's ionisation energy or electron affinity.", "edges": {"r²SCAN+rVV10": {"before": {"whole_slab": [-6.41, -1.4], "upper_half": [-6.41, -1.4]}, "after": {"whole_slab": [-7.94, -3.56], "upper_half": [-7.94, -2.91]}}, "HSE06": {"before": {"whole_slab": [-7.22, -1.23], "upper_half": [-7.22, -1.23]}, "after": {"whole_slab": [-8.6, -3.43], "upper_half": [-8.6, -2.67]}}}, "rise_of_the_vacuum_level_over_the_held_atoms'_potential": {"r²SCAN+rVV10": 2.25, "RPBE": 2.2, "rev-vdW-DF2": 2.14, "HSE06": 2.29}}, "other_structures": {"others_that_r²SCAN+rVV10_relaxed_to_within_0.01_to_0.2_eV_a_cell": 8}, "structure": {"about": "Relaxed in r²SCAN+rVV10, in Cartesian Å, and without its 123 deepest atoms.", "cell": [[10.798, 0.0, 0.0], [0.674, 11.272, 0.0], [0.0, 0.0, 33.0]], "added": ["Cl 4.25 9.36 15.10", "Cl 10.12 0.81 15.02", "Cl 5.80 2.63 14.99", "Cl 1.60 4.90 14.98", "Cl 8.23 7.11 14.97", "Cl 0.55 9.07 14.06"], "others": ["H 8.62 1.55 13.94", "H 4.45 3.73 13.94", "H 6.88 8.23 13.91", "H 11.04 5.91 13.91", "O 4.15 4.31 13.19", "O 6.60 8.81 13.15", "O 8.32 2.07 13.15", "O 10.77 6.49 13.15", "O 6.42 0.18 13.10", "O 4.66 6.95 13.09", "O 2.21 2.45 13.09", "Al 4.68 8.83 13.08", "O 8.81 4.69 13.08", "O 2.39 11.10 13.07", "Al 10.78 0.05 13.05", "Al 6.44 2.02 12.97", "Al 2.29 4.27 12.97", "Al 8.89 6.53 12.95", "Al 3.09 0.95 12.74", "Al 1.50 7.62 12.72", "Al 8.02 10.02 12.70", "Al 5.58 5.51 12.68", "Al 9.76 3.28 12.66", "O 9.64 10.80 12.25", "O 8.87 8.35 12.20", "O 4.64 10.56 12.19", "O 2.95 8.55 12.18", "O 6.36 3.82 12.18", "O 4.69 1.79 12.17", "O 2.23 6.04 12.17", "O 0.53 4.06 12.14", "O 7.14 6.32 12.14", "O 10.55 1.63 12.13", "Al 5.46 0.13 11.45", "Al 2.80 10.27 11.45", "Al 3.77 6.92 11.42", "Al 7.89 4.64 11.42", "Al 1.33 2.41 11.41", "Al 8.75 1.23 11.38", "Al 4.57 3.47 11.37", "Al 6.96 8.00 11.36", "Al 0.36 5.72 11.36", "Al 10.28 9.18 11.34", "O 0.59 7.70 11.09", "O 0.97 10.31 11.08"]}, "run_times": ["r²SCAN+rVV10 relaxation of the starting surface in our DFT code, with other functionals' single points, 2 runs (180 atoms): 586 to 1,087 s each on 16 vCPUs (AMD EPYC, AMD EPYC 9755).", "r²SCAN+rVV10 relaxations of a gas in our DFT code, with other functionals' single points, 6 runs (2 to 4 atoms): 29 to 800 s each on 8 vCPUs (AMD EPYC).", "relaxations with the treatment undone, on the learned potential PET-MAD-S (1.6): 540 s on 16 vCPUs (AMD EPYC 9755).", "HSE06 single points in our DFT code, from r²SCAN+rVV10's states, 2 runs (174 to 180 atoms): 42 to 81 s each on one H100.", "basin hopping on the learned potentials PET-MAD-XS and PET-MAD-S (1.6), 3 runs (174 atoms): 3,185 to 4,014 s each on 16 vCPUs (Intel Xeon).", "r²SCAN+rVV10 relaxations of a coverage's candidates in our DFT code, with other functionals' single points (174 atoms): 5,058 s on 16 vCPUs (AMD EPYC 9755).", "relaxations with a learned potential, and not DFT (174 atoms): 1 s on one shared H100.", "r²SCAN+rVV10 relaxations of the surfaces that products leave behind, in our DFT code, with other functionals' single points (170 atoms): 1,000 s on 16 vCPUs (AMD EPYC 9755)."]}